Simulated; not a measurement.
{"formula": "Ba2VN3", "space_group": "Cmce", "property": "point defect", "of": {"defect": "interstitial N"}, "method": {"name": "HSE06 supercell at one k-point, with the atoms held where r²SCAN left them after a search in PBEsol, and corrected for its size", "program": "VASP 6.6.1, with our DFT code for the band gap and the permittivities, and pydefect 0.10.1 for the correction"}, "notes": ["Charges from +3 to −3 were calculated, in a supercell of 72 atoms whose images lie 10.6 Å apart. There, at one mean-value k-point, away from Γ, VASP relaxed 23 defect structures with PBEsol, and then, with r²SCAN, the best at each charge that the defect held. A relaxation stops, often at its first step in the second functional, once it is predicted to gain under 4 meV more in the first or 8 meV in the second, and that gain is counted. One that runs out of steps may have up to 50 meV left. The size correction (after Kumagai and Oba) uses a static permittivity of 18 to 26 by axis.", "VASP then ran HSE06 on six of the defect's structures and on the perfect cell, with the atoms held. Those are the states that were stable in r²SCAN or might become so, and the hybrid hasn't tested any other charge. The valence-band top is the perfect cell's highest level, moved by r²SCAN's step from its k-point to the true top, and the gap of 2.4 eV is HSE06's by our DFT code.", "Each charge's spin was chosen at a k-point that splits degenerate levels, and in PBEsol unless another came close there, so a higher one may be the true one. Only its likeliest places were calculated, so a lower one may have been missed. Only the nearest neighbours are listed, so longer bonds may be left out.", "The remaining notes are on the crystal's structure and ground state.", "The gap in r²SCAN is typically 20 to 30% too narrow, by our tests."], "caution": "Some of these results are doubtful; see the notes after them.", "structure": {"cell": {"a": 5.885, "b": 11.576, "c": 12.998}, "sites": [["Ba", "8f", 0, 0.0558, 0.1456], ["Ba", "8f", 0, 0.1411, 0.5775], ["V", "8f", 0, 0.245, 0.3321], ["N", "8e", 0.25, 0.277, 0.25], ["N", "8f", 0, 0.0961, 0.3658], ["N", "8f", 0, 0.1665, 0.9426]], "relaxed_in": "r²SCAN", "starting_structure": "a calculated one from the Materials Project"}, "values": {"host_band_gap_eV": 2.4, "stable_charges": [2, 1, 0, -1], "transition_levels": [{"charges": "+2/+1", "above_valence_band_eV": 0.27, "below_conduction_band_eV": 2.13}, {"charges": "+1/0", "above_valence_band_eV": 0.53, "below_conduction_band_eV": 1.87}, {"charges": "0/-1", "above_valence_band_eV": 1.79, "below_conduction_band_eV": 0.61}]}, "ground_state": {"method": "r²SCAN", "program": "our DFT code", "energy_above_hull_meV_per_atom": 0, "magnetic_order": "none"}, "notes_on_the_results": {"notes": ["As the Fermi level rises through the gap, the defect's charge goes from +2 to +1, then 0, then −1. (+2/+1) lies 0.27 eV above the valence-band top and 2.13 eV below the conduction-band bottom. (+1/0) lies 0.53 eV above the valence-band top and 1.87 eV below the conduction-band bottom. (0/−1) lies 1.79 eV above the valence-band top and 0.61 eV below the conduction-band bottom.", "Counting from the valence-band top, the study from r²SCAN's energies, in the same gap, has (+3/+2) at 0.00 eV; (+2/+1) at 0.38 eV; (+1/0) at 0.47 eV; (0/−1) at 1.73 eV.", "At a charge of −1, it has 1 N at 1.40 Å, and one N atom has moved 0.7 Å away from it. At a charge of 0, with one unpaired electron and 72% of the atoms' spin on two N, it has 1 N at 1.34 Å. At a charge of +1, with two unpaired electrons and 62% of the atoms' spin on two N, it has 1 N at 1.22 Å. At a charge of +2, with one unpaired electron and 61% of the atoms' spin on two N, it has 1 N at 1.19 Å.", "At a charge of +3, HSE06 leaves a force of 2.5 eV/Å, net of any in the perfect cell, on an atom of a localised state that misses being stable by 0.30 eV, so that state might gain up to some tenths of an eV by relaxing.", "That near the valence-band top, and at so high a charge, (+2/+1) may not lie in the gap at all, given the error of the correction for the cell's size.", "HSE06 often makes so wide a gap too narrow, by a few tenths of an eV or, in the widest, by over 2 eV, so levels may lie further from one edge or both than is given, and one just inside the true gap may be missed.", "The remaining notes are on the crystal's structure and ground state.", "Learned potentials relaxed some other structures of this formula and put them higher, and DFT didn't calculate them, so one may still be lower."], "on_the_method": {"known_error": "This sort of defect wasn't checked systematically, but donors' levels deeper than 0.1 eV were 0.3 eV from measured ones on average, and anion vacancies' 0.5 eV."}}, "run_times": {"this_property": ["Our DFT code, r²SCAN single point (24 atoms, 24 k-points): 13 s on 4 vCPUs (AMD EPYC).", "Our DFT code, HSE06 single point with band energies (24 atoms, 24 k-points, bands at 1 k-point): 3.1 min on 16 vCPUs (AMD EPYC).", "Our DFT code, r²SCAN single point with band energies (24 atoms, 75 k-points, bands at 4 k-points): 8 s on 16 vCPUs (AMD EPYC).", "Our DFT code, r²SCAN DFPT Γ-point phonons, permittivity and Born charges with their ground state (24 atoms, 48 k-points, further k-points of its own for the field's response): 1.9 min on 16 vCPUs (AMD EPYC).", "pydefect, finite-size charge corrections, 36 runs: 2 to 4 s each on 4 vCPUs, summing to 81 s.", "Its runs, timed or not, include those on the perfect crystal, and the semilocal search for the defect's structures."]}}